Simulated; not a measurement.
{"formula": "NaCa2IO6", "space_group": "P2_1/c", "property": "infrared spectrum", "method": {"name": "r²SCAN, from the harmonic vibrations at Γ and the Born charges", "program": "dft", "known_error": "In our tests of r²SCAN on 200 measured infrared and Raman lines of 41 crystals, half of the frequencies were within 1.6% and nine in ten within 7%, soft ones worst, but no intensity was compared with a measurement."}, "notes": ["By symmetry, the optical modes are 12Ag + 12Bg, seen in Raman spectra alone; and 17Au + 16Bu, seen in infrared spectra alone.", "Only a few kinds of bond are examined in naming a mode's motion, so it may also stretch others.", "The lines are at their harmonic, transverse frequencies. Stability away from Γ wasn't calculated. Intensities are areas, averaged over directions and for a mole of the formula as it's written. A relative one has the largest as 100, and is null where symmetry forbids the line. Brackets give the direction of the field that is absorbed. Only the main shares of the kinetic energy are given.", "The values leave out spin–orbit coupling.", "The remaining notes are on the crystal's structure and ground state.", "The gap in r²SCAN is typically 20 to 30% too narrow, by our tests."], "caution": "Some of these results are doubtful; see the notes after them.", "structure": {"cell": {"a": 5.517, "b": 5.797, "c": 9.566, "beta": 124.07}, "sites": [["Na", "2a", 0, 0, 0], ["Ca", "4e", 0.2246, 0.0593, 0.7436], ["I", "2d", 0.5, 0, 0.5], ["O", "4e", 0.1769, 0.1749, 0.4543], ["O", "4e", 0.2636, 0.7333, 0.4276], ["O", "4e", 0.3933, 0.0565, 0.2789]], "relaxed_in": "r²SCAN", "starting_structure": "a calculated one from the Materials Project"}, "values": {"infrared_active_lines": 33, "strongest_line_cm-1": 443, "its_intensity_km_per_mol": 715, "total_intensity_km_per_mol": 5305, "highest_polar_longitudinal_frequency_cm-1": 756, "lines": [{"frequency_cm-1": 89, "symmetry": "Au (∥ b)", "relative_intensity": 1, "raman_active": false, "kinetic_energy": "I 47%, O 31%, Ca 21%", "motion": "shifts IO₆ groups"}, {"frequency_cm-1": 112, "symmetry": "Bu (⊥ b)", "relative_intensity": 12, "raman_active": false, "kinetic_energy": "I 52%, O 33%", "motion": "shifts IO₆ groups"}, {"frequency_cm-1": 116, "symmetry": "Ag", "relative_intensity": null, "raman_active": true, "kinetic_energy": "O 59%, Ca 41%", "motion": "turns IO₆ groups"}, {"frequency_cm-1": 117, "symmetry": "Bg", "relative_intensity": null, "raman_active": true, "kinetic_energy": "O 72%, Ca 28%", "motion": "turns IO₆ groups"}, {"frequency_cm-1": 143, "symmetry": "Ag", "relative_intensity": null, "raman_active": true, "kinetic_energy": "O 69%, Ca 31%", "motion": "turns IO₆ groups"}, {"frequency_cm-1": 148, "symmetry": "Au (∥ b)", "relative_intensity": 0, "raman_active": false, "kinetic_energy": "Ca 46%, I 34%, O 16%"}, {"frequency_cm-1": 153, "symmetry": "Au (∥ b)", "relative_intensity": 0, "raman_active": false, "kinetic_energy": "Ca 44%, I 23%, Na 20%"}, {"frequency_cm-1": 177, "symmetry": "Bu (⊥ b)", "relative_intensity": 32, "raman_active": false, "kinetic_energy": "Ca 46%, Na 27%, I 16%"}, {"frequency_cm-1": 180, "symmetry": "Bu (⊥ b)", "relative_intensity": 16, "raman_active": false, "kinetic_energy": "Ca 53%, Na 33%"}, {"frequency_cm-1": 183, "symmetry": "Ag", "relative_intensity": null, "raman_active": true, "kinetic_energy": "Ca 85%"}, {"frequency_cm-1": 185, "symmetry": "Bg", "relative_intensity": null, "raman_active": true, "kinetic_energy": "Ca 61%, O 39%"}, {"frequency_cm-1": 186, "symmetry": "Au (∥ b)", "relative_intensity": 8, "raman_active": false, "kinetic_energy": "Na 49%, I 19%, Ca 19%"}, {"frequency_cm-1": 196, "symmetry": "Bg", "relative_intensity": null, "raman_active": true, "kinetic_energy": "O 85%, Ca 15%", "motion": "turns IO₆ groups"}, {"frequency_cm-1": 207, "symmetry": "Au (∥ b)", "relative_intensity": 0, "raman_active": false, "kinetic_energy": "Na 70%, Ca 18%"}, {"frequency_cm-1": 211, "symmetry": "Bu (⊥ b)", "relative_intensity": 61, "raman_active": false, "kinetic_energy": "Ca 46%, O 24%, Na 16%"}, {"frequency_cm-1": 217, "symmetry": "Bg", "relative_intensity": null, "raman_active": true, "kinetic_energy": "Ca 71%, O 29%"}, {"frequency_cm-1": 220, "symmetry": "Bu (⊥ b)", "relative_intensity": 10, "raman_active": false, "kinetic_energy": "Na 55%, Ca 30%"}, {"frequency_cm-1": 224, "symmetry": "Ag", "relative_intensity": null, "raman_active": true, "kinetic_energy": "O 74%, Ca 26%", "motion": "turns IO₆ groups"}, {"frequency_cm-1": 233, "symmetry": "Au (∥ b)", "relative_intensity": 27, "raman_active": false, "kinetic_energy": "Ca 61%, I 17%"}, {"frequency_cm-1": 245, "symmetry": "Bu (⊥ b)", "relative_intensity": 6, "raman_active": false, "kinetic_energy": "Na 88%"}, {"frequency_cm-1": 249, "symmetry": "Ag", "relative_intensity": null, "raman_active": true, "kinetic_energy": "Ca 74%, O 26%"}, {"frequency_cm-1": 260, "symmetry": "Au (∥ b)", "relative_intensity": 16, "raman_active": false, "kinetic_energy": "O 35%, Na 32%, Ca 31%"}, {"frequency_cm-1": 265, "symmetry": "Bg", "relative_intensity": null, "raman_active": true, "kinetic_energy": "Ca 55%, O 45%"}, {"frequency_cm-1": 269, "symmetry": "Au (∥ b)", "relative_intensity": 5, "raman_active": false, "kinetic_energy": "Na 75%, O 17%"}, {"frequency_cm-1": 278, "symmetry": "Bg", "relative_intensity": null, "raman_active": true, "kinetic_energy": "Ca 63%, O 37%"}, {"frequency_cm-1": 280, "symmetry": "Ag", "relative_intensity": null, "raman_active": true, "kinetic_energy": "O 61%, Ca 39%", "motion": "turns IO₆ groups"}, {"frequency_cm-1": 284, "symmetry": "Bu (⊥ b)", "relative_intensity": 6, "raman_active": false, "kinetic_energy": "Na 51%, Ca 27%, O 19%"}, {"frequency_cm-1": 292, "symmetry": "Au (∥ b)", "relative_intensity": 0, "raman_active": false, "kinetic_energy": "O 65%, Na 17%", "motion": "bends IO₆ groups"}, {"frequency_cm-1": 314, "symmetry": "Bu (⊥ b)", "relative_intensity": 0, "raman_active": false, "kinetic_energy": "O 86%", "motion": "bends IO₆ groups"}, {"frequency_cm-1": 334, "symmetry": "Au (∥ b)", "relative_intensity": 0, "raman_active": false, "kinetic_energy": "O 93%", "motion": "bends IO₆ groups"}, {"frequency_cm-1": 349, "symmetry": "Au (∥ b)", "relative_intensity": 1, "raman_active": false, "kinetic_energy": "O 85%", "motion": "bends IO₆ groups"}, {"frequency_cm-1": 355, "symmetry": "Bu (⊥ b)", "relative_intensity": 2, "raman_active": false, "kinetic_energy": "O 89%", "motion": "bends IO₆ groups"}, {"frequency_cm-1": 367, "symmetry": "Bu (⊥ b)", "relative_intensity": 0, "raman_active": false, "kinetic_energy": "O 76%", "motion": "bends IO₆ groups"}, {"frequency_cm-1": 426, "symmetry": "Bu (⊥ b)", "relative_intensity": 72, "raman_active": false, "kinetic_energy": "O 69%, I 28%", "motion": "bends IO₆ groups"}, {"frequency_cm-1": 433, "symmetry": "Ag", "relative_intensity": null, "raman_active": true, "kinetic_energy": "O 99%", "motion": "bends IO₆ groups"}, {"frequency_cm-1": 436, "symmetry": "Au (∥ b)", "relative_intensity": 63, "raman_active": false, "kinetic_energy": "O 69%, I 28%", "motion": "bends IO₆ groups"}, {"frequency_cm-1": 443, "symmetry": "Bu (⊥ b)", "relative_intensity": 100, "raman_active": false, "kinetic_energy": "O 68%, I 28%", "motion": "bends IO₆ groups"}, {"frequency_cm-1": 445, "symmetry": "Bg", "relative_intensity": null, "raman_active": true, "kinetic_energy": "O 97%", "motion": "bends IO₆ groups"}, {"frequency_cm-1": 459, "symmetry": "Ag", "relative_intensity": null, "raman_active": true, "kinetic_energy": "O 100%", "motion": "bends IO₆ groups"}, {"frequency_cm-1": 474, "symmetry": "Au (∥ b)", "relative_intensity": 30, "raman_active": false, "kinetic_energy": "O 75%, I 20%", "motion": "bends IO₆ groups"}, {"frequency_cm-1": 475, "symmetry": "Ag", "relative_intensity": null, "raman_active": true, "kinetic_energy": "O 99%", "motion": "bends IO₆ groups"}, {"frequency_cm-1": 476, "symmetry": "Bg", "relative_intensity": null, "raman_active": true, "kinetic_energy": "O 98%", "motion": "bends IO₆ groups"}, {"frequency_cm-1": 488, "symmetry": "Bu (⊥ b)", "relative_intensity": 9, "raman_active": false, "kinetic_energy": "O 80%", "motion": "bends IO₆ groups"}, {"frequency_cm-1": 489, "symmetry": "Au (∥ b)", "relative_intensity": 3, "raman_active": false, "kinetic_energy": "O 86%", "motion": "bends IO₆ groups"}, {"frequency_cm-1": 492, "symmetry": "Bg", "relative_intensity": null, "raman_active": true, "kinetic_energy": "O 99%", "motion": "bends IO₆ groups"}, {"frequency_cm-1": 622, "symmetry": "Ag", "relative_intensity": null, "raman_active": true, "kinetic_energy": "O 100%", "motion": "stretches I–O antisymmetrically"}, {"frequency_cm-1": 638, "symmetry": "Ag", "relative_intensity": null, "raman_active": true, "kinetic_energy": "O 100%", "motion": "stretches I–O antisymmetrically"}, {"frequency_cm-1": 643, "symmetry": "Bg", "relative_intensity": null, "raman_active": true, "kinetic_energy": "O 100%", "motion": "stretches I–O antisymmetrically"}, {"frequency_cm-1": 656, "symmetry": "Bu (⊥ b)", "relative_intensity": 53, "raman_active": false, "kinetic_energy": "O 88%", "motion": "stretches I–O antisymmetrically"}, {"frequency_cm-1": 657, "symmetry": "Au (∥ b)", "relative_intensity": 92, "raman_active": false, "kinetic_energy": "O 88%", "motion": "stretches I–O antisymmetrically"}, {"frequency_cm-1": 666, "symmetry": "Bu (⊥ b)", "relative_intensity": 66, "raman_active": false, "kinetic_energy": "O 88%", "motion": "stretches I–O antisymmetrically"}, {"frequency_cm-1": 680, "symmetry": "Bg", "relative_intensity": null, "raman_active": true, "kinetic_energy": "O 99%", "motion": "stretches I–O antisymmetrically"}, {"frequency_cm-1": 683, "symmetry": "Au (∥ b)", "relative_intensity": 3, "raman_active": false, "kinetic_energy": "O 86%", "motion": "stretches I–O antisymmetrically"}, {"frequency_cm-1": 688, "symmetry": "Bu (⊥ b)", "relative_intensity": 47, "raman_active": false, "kinetic_energy": "O 86%", "motion": "stretches I–O antisymmetrically"}, {"frequency_cm-1": 705, "symmetry": "Au (∥ b)", "relative_intensity": 0, "raman_active": false, "kinetic_energy": "O 83%, I 17%", "motion": "stretches I–O antisymmetrically"}, {"frequency_cm-1": 716, "symmetry": "Ag", "relative_intensity": null, "raman_active": true, "kinetic_energy": "O 100%", "motion": "stretches I–O symmetrically"}, {"frequency_cm-1": 717, "symmetry": "Bg", "relative_intensity": null, "raman_active": true, "kinetic_energy": "O 99%", "motion": "stretches I–O symmetrically"}]}, "measured": ["The measured highest Raman-active phonon that isn't an LO mode is 721 cm⁻¹, by Raman spectroscopy, on a powder (Kubel et al., Zeitschrift für anorganische und allgemeine Chemie, 2013).", "A measured frequency includes anharmonicity, which a harmonic one leaves out, and a mode that the measurement doesn't see can lie higher."], "ground_state": {"method": "r²SCAN", "program": "dft", "energy_above_hull_meV_per_atom": 0, "magnetic_order": "none"}, "notes_on_the_results": {"notes": ["The second strongest line, at 657 cm⁻¹, is 92% as strong as the strongest, so a small error could make them change places.", "The Born charges, as means over directions and each element's atoms, are 1.16 for Na, 2.41 for Ca, 4.81 for I and −1.80 for O. A line's dipole needn't follow from the mean Born charges, since their principal values run from −2.53 to −1.31 for O."]}, "run_times": {"this_property": ["r²SCAN DFPT Γ-point phonons, permittivity and Born charges with their ground state (20 atoms, 36 k-points, further k-points of its own for the field's response): 41 s on 16 vCPUs (AMD EPYC)."]}}